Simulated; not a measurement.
{"material": "amorphous Si₀.₉Ca₀.₁O₁.₉ on Si", "family": "amorphous insulators on silicon, germanium and other cubic channels", "design": {"channel": "Si", "host": "Si", "guest": "Ca", "share": 0.1, "nitrogen": 0}, "what": "one cell of amorphous Si₀.₉Ca₀.₁O₁.₉", "formula": "Ca4O76Si36", "method": "Quenched from the melt with the learned potential PET-MAD, which also gave the vibrations, and relaxed with its cell in r²SCAN (our DFT code). The gap with vibrations is from one snapshot, so its difference from the gap at rest is noisy. A gap is at Γ. It passes over one filled level for every 20 anions, and up to as many empty ones that are spread over fewer than ten atoms. The optical permittivity is from r²SCAN in VASP.", "check_against_measurements": {"summary": "This method failed its check, against internal photoemission from one group on 12 channels and photoemission from seven groups on silicon. Between channels, a change in the insulator's conduction edge over the channel's valence edge was 0.68 eV off (root mean square), where 0.5 was allowed and predicting no change gives 0.70. A change of insulator was 0.69 eV off for electrons, against 0.64, and 0.87 for holes, against 0.92. Without silica, both were about twice as far off as predicting no change. Against internal photoemission, the conduction edges of insulators other than silica lay 0.5 eV too low on silicon, on average, and 0.5 eV too high on germanium. Barriers for holes were 0.7 eV too high on average, and Al₂O₃'s and HfO₂'s on silicon 0.9 to 2.3 eV too high. Nine of the alloy channels weren't compared, SiGe among them. The channel's gap, which the barrier for electrons subtracts, is unchecked, as are the density, the permittivity and the bonds.", "properties": {}}, "caveats": ["By our own rule, a cell is partly crystallised if its cations' strongest Bragg peak is over half a perfect crystal's. Glassy ones have 0.15 to 0.4 of it, and some lie between.", "The hybrid's gaps of these glasses can miss those of real films by about 2 eV either way. Silica's is 9.9 eV against a measured 8.9 (Afanas'ev and Stesmans, 2000)."], "quench_ps": 13.8, "partly_crystallised": false, "density_g_cm3": 2.304, "optical_permittivity_zz": 2.208, "gap_ev": {"r2scan": 5.222, "hse06": 6.293, "dielectric_dependent_pbe0": 9.1, "dielectric_dependent_pbe0_with_vibrations": 8.707}, "cations": {"Ca": {"anions_around": 5.0, "median_bond_angstrom": 2.405}, "Si": {"anions_around": 4.028, "median_bond_angstrom": 1.621}}, "largest_force_left_ev_angstrom": 0.028, "structure_from_learned_potential": {"lattice_angstrom": [[11.99, 0.0, 0.0], [0.0, 11.99, 0.0], [0.0, 0.0, 11.99]], "sites_fractional": [["O", 0.8438, 0.8748, 0.8485], ["Si", 0.0004, 0.3542, 0.8639], ["O", 0.2779, 0.0681, 0.5494], ["Si", 0.8336, 0.4477, 0.0033], ["Si", 0.166, 0.0348, 0.4754], ["O", 0.8661, 0.2441, 0.2157], ["O", 0.8272, 0.3115, 0.5376], ["Si", 0.574, 0.298, 0.2527], ["Ca", 0.1801, 0.9353, 0.1947], ["O", 0.3216, 0.3649, 0.8533], ["O", 0.7904, 0.5034, 0.6541], ["O", 0.5543, 0.9729, 0.2568], ["O", 0.4859, 0.8192, 0.6894], ["O", 0.6483, 0.7435, 0.0865], ["Si", 0.4949, 0.1215, 0.8852], ["O", 0.9193, 0.4536, 0.3041], ["O", 0.4903, 0.912, 0.0684], ["Si", 0.6222, 0.2933, 0.9906], ["O", 0.0259, 0.7756, 0.8851], ["O", 0.4818, 0.0267, 0.628], ["O", 0.6076, 0.1774, 0.3116], ["Si", 0.5081, 0.6831, 0.69], ["O", 0.5287, 0.5359, 0.3918], ["Si", 0.2325, 0.6832, 0.0662], ["O", 0.0085, 0.0889, 0.9248], ["O", 0.7458, 0.3441, 0.9853], ["Si", 0.6573, 0.5258, 0.339], ["Ca", 0.7891, 0.2269, 0.3858], ["O", 0.4655, 0.3951, 0.6921], ["Si", 0.4242, 0.5587, 0.4675], ["O", 0.9186, 0.6633, 0.3735], ["Ca", 0.3445, 0.8301, 0.4177], ["Si", 0.3207, 0.324, 0.2492], ["O", 0.3351, 0.6408, 0.9891], ["O", 0.2613, 0.3155, 0.651], ["Si", 0.7418, 0.9582, 0.8498], ["O", 0.5388, 0.3681, 0.9111], ["O", 0.4479, 0.3231, 0.2894], ["O", 0.5138, 0.7715, 0.9177], ["O", 0.4502, 0.645, 0.5709], ["Si", 0.4078, 0.0988, 0.541], ["O", 0.854, 0.0487, 0.3339], ["Si", 0.8008, 0.9673, 0.4233], ["O", 0.4432, 0.621, 0.7935], ["Si", 0.1214, 0.1961, 0.3046], ["O", 0.4532, 0.0513, 0.4217], ["Si", 0.0682, 0.7873, 0.0134], ["Si", 0.798, 0.7113, 0.4149], ["O", 0.2057, 0.9448, 0.3845], ["O", 0.9154, 0.4527, 0.8945], ["O", 0.3646, 0.8553, 0.2434], ["O", 0.5794, 0.2883, 0.1183], ["Si", 0.6487, 0.6056, 0.0819], ["Si", 0.3191, 0.1492, 0.0784], ["O", 0.3559, 0.0553, 0.1695], ["O", 0.066, 0.3115, 0.2581], ["O", 0.7439, 0.4979, 0.4461], ["O", 0.0632, 0.2922, 0.9717], ["O", 0.6717, 0.0166, 0.4436], ["Si", 0.9214, 0.1213, 0.822], ["O", 0.276, 0.4497, 0.2597], ["O", 0.9764, 0.838, 0.6801], ["O", 0.3224, 0.6235, 0.3971], ["O", 0.4626, 0.2067, 0.7857], ["O", 0.3152, 0.2761, 0.1219], ["O", 0.6739, 0.9264, 0.9616], ["O", 0.4864, 0.9959, 0.8393], ["O", 0.9559, 0.495, 0.5099], ["O", 0.1844, 0.1935, 0.8234], ["Si", 0.2166, 0.3188, 0.7781], ["Si", 0.7697, 0.6354, 0.6649], ["Si", 0.5741, 0.0554, 0.3598], ["O", 0.6112, 0.1666, 0.9395], ["O", 0.2494, 0.655, 0.1977], ["O", 0.1983, 0.1129, 0.0289], ["O", 0.4038, 0.1403, 0.9788], ["O", 0.0919, 0.0974, 0.2199], ["O", 0.6601, 0.3798, 0.3117], ["Si", 0.5299, 0.9433, 0.7218], ["Si", 0.9272, 0.7862, 0.7938], ["Si", 0.456, 0.6489, 0.9266], ["Si", 0.4412, 0.9464, 0.1869], ["O", 0.2089, 0.8168, 0.0362], ["O", 0.6942, 0.6622, 0.3471], ["O", 0.4312, 0.231, 0.5443], ["O", 0.0852, 0.9699, 0.5594], ["O", 0.6349, 0.5427, 0.1977], ["O", 0.7972, 0.8417, 0.3807], ["O", 0.3671, 0.4429, 0.5065], ["O", 0.0112, 0.8746, 0.0955], ["O", 0.1001, 0.145, 0.4301], ["O", 0.9293, 0.2543, 0.8049], ["O", 0.1011, 0.6533, 0.0414], ["Si", 0.4499, 0.3396, 0.8148], ["Si", 0.8289, 0.4422, 0.5374], ["Ca", 0.9206, 0.0591, 0.1625], ["Si", 0.3817, 0.3452, 0.5964], ["O", 0.9622, 0.0578, 0.7131], ["O", 0.639, 0.658, 0.6999], ["O", 0.6645, 0.9454, 0.7382], ["O", 0.7975, 0.0815, 0.858], ["O", 0.2523, 0.234, 0.3208], ["O", 0.5424, 0.5756, 0.9999], ["O", 0.8609, 0.9727, 0.5443], ["Si", 0.2344, 0.5698, 0.3019], ["Si", 0.5858, 0.8375, 0.0113], ["O", 0.9222, 0.4208, 0.1001], ["O", 0.7903, 0.7054, 0.5512], ["Si", 0.9419, 0.3534, 0.2155], ["Si", 0.9689, 0.9594, 0.6224], ["Si", 0.979, 0.5432, 0.386], ["Si", 0.1164, 0.1709, 0.9396], ["O", 0.7633, 0.5618, 0.0207], ["O", 0.1051, 0.395, 0.7872], ["O", 0.1115, 0.5635, 0.3553], ["O", 0.8541, 0.678, 0.7628]]}, "structure_after_r2scan": {"lattice_angstrom": [[11.744, 0.201, -0.354], [0.201, 12.128, -0.04], [-0.354, -0.04, 12.094]], "sites_fractional": [["O", 0.8384, 0.8575, 0.8789], ["Si", 0.9744, 0.3476, 0.8469], ["O", 0.2891, 0.0666, 0.5502], ["Si", 0.8298, 0.4411, 0.0015], ["Si", 0.163, 0.0346, 0.4955], ["O", 0.8647, 0.2446, 0.2234], ["O", 0.8651, 0.3245, 0.5276], ["Si", 0.5824, 0.2969, 0.2547], ["Ca", 0.1755, 0.9225, 0.2246], ["O", 0.281, 0.3779, 0.8469], ["O", 0.8243, 0.5172, 0.6379], ["O", 0.5514, 0.9842, 0.26], ["O", 0.4886, 0.8252, 0.6832], ["O", 0.6597, 0.739, 0.0943], ["Si", 0.4825, 0.1209, 0.8954], ["O", 0.9236, 0.4638, 0.2804], ["O", 0.4787, 0.8795, 0.0942], ["Si", 0.6085, 0.2969, 0.9939], ["O", 0.0421, 0.7877, 0.8908], ["O", 0.4994, 0.0324, 0.6283], ["O", 0.6236, 0.1793, 0.3136], ["Si", 0.5194, 0.6906, 0.6829], ["O", 0.534, 0.5266, 0.3962], ["Si", 0.2483, 0.6813, 0.0618], ["O", 0.0147, 0.0814, 0.8824], ["O", 0.7273, 0.3544, 0.9798], ["Si", 0.6592, 0.5249, 0.3369], ["Ca", 0.8085, 0.2192, 0.394], ["O", 0.4488, 0.3918, 0.716], ["Si", 0.4304, 0.5558, 0.4679], ["O", 0.9114, 0.6688, 0.3549], ["Ca", 0.3383, 0.8121, 0.4497], ["Si", 0.3204, 0.3109, 0.2517], ["O", 0.3407, 0.6486, 0.9711], ["O", 0.2435, 0.3327, 0.6367], ["Si", 0.7389, 0.9496, 0.8781], ["O", 0.5005, 0.3687, 0.9356], ["O", 0.453, 0.3172, 0.287], ["O", 0.5192, 0.7784, 0.9194], ["O", 0.4539, 0.6528, 0.5636], ["Si", 0.4169, 0.1068, 0.5442], ["O", 0.8564, 0.0402, 0.318], ["Si", 0.8073, 0.9607, 0.4053], ["O", 0.4586, 0.6314, 0.7841], ["Si", 0.1286, 0.1893, 0.3087], ["O", 0.4638, 0.0777, 0.4241], ["Si", 0.0787, 0.7927, 0.022], ["Si", 0.791, 0.7143, 0.4026], ["O", 0.1852, 0.9267, 0.4199], ["O", 0.8985, 0.4498, 0.8892], ["O", 0.3682, 0.8569, 0.2829], ["O", 0.5874, 0.2824, 0.1228], ["Si", 0.657, 0.6041, 0.0857], ["Si", 0.3136, 0.1302, 0.0804], ["O", 0.3346, 0.0328, 0.1728], ["O", 0.0687, 0.3053, 0.2654], ["O", 0.766, 0.507, 0.433], ["O", 0.058, 0.2834, 0.9433], ["O", 0.6865, 0.0216, 0.4437], ["Si", 0.8954, 0.1197, 0.8141], ["O", 0.2703, 0.436, 0.2596], ["O", 0.9748, 0.8675, 0.7035], ["O", 0.3228, 0.6148, 0.3929], ["O", 0.4155, 0.2078, 0.8124], ["O", 0.3047, 0.2546, 0.1289], ["O", 0.6648, 0.9306, 0.9855], ["O", 0.4776, 0.0009, 0.8366], ["O", 0.9831, 0.5059, 0.4868], ["O", 0.1749, 0.1952, 0.7911], ["Si", 0.1883, 0.3243, 0.7557], ["Si", 0.7882, 0.6455, 0.6516], ["Si", 0.5809, 0.0649, 0.3622], ["O", 0.6043, 0.1766, 0.9305], ["O", 0.2824, 0.6352, 0.1848], ["O", 0.2022, 0.1101, 0.9992], ["O", 0.4239, 0.1145, 0.0106], ["O", 0.1016, 0.095, 0.2182], ["O", 0.6661, 0.3806, 0.3155], ["Si", 0.5309, 0.9465, 0.7268], ["Si", 0.9325, 0.7979, 0.8047], ["Si", 0.4649, 0.6565, 0.9175], ["Si", 0.4345, 0.9348, 0.2055], ["O", 0.221, 0.8168, 0.0545], ["O", 0.6769, 0.664, 0.3475], ["O", 0.4297, 0.2369, 0.5629], ["O", 0.0887, 0.0115, 0.6009], ["O", 0.6365, 0.5386, 0.1963], ["O", 0.7802, 0.8408, 0.3604], ["O", 0.3782, 0.4468, 0.5162], ["O", 0.0163, 0.8766, 0.1019], ["O", 0.1004, 0.1396, 0.4294], ["O", 0.8872, 0.2521, 0.8044], ["O", 0.1116, 0.6576, 0.0422], ["Si", 0.4139, 0.3413, 0.8325], ["Si", 0.8605, 0.4536, 0.5234], ["Ca", 0.9205, 0.0632, 0.1564], ["Si", 0.3745, 0.3513, 0.606], ["O", 0.8916, 0.0693, 0.6913], ["O", 0.654, 0.6624, 0.6859], ["O", 0.6659, 0.9382, 0.7603], ["O", 0.7974, 0.0692, 0.8868], ["O", 0.2614, 0.2263, 0.3315], ["O", 0.5535, 0.5796, 0.9922], ["O", 0.8909, 0.9499, 0.5147], ["Si", 0.2424, 0.5632, 0.2877], ["Si", 0.5843, 0.8338, 0.0273], ["O", 0.9273, 0.3917, 0.0875], ["O", 0.7993, 0.7152, 0.539], ["Si", 0.9429, 0.3486, 0.214], ["Si", 0.9628, 0.9746, 0.6268], ["Si", 0.9846, 0.5534, 0.3621], ["Si", 0.1172, 0.1664, 0.906], ["O", 0.7758, 0.5595, 0.0353], ["O", 0.0632, 0.3851, 0.7567], ["O", 0.1128, 0.5804, 0.3226], ["O", 0.8726, 0.6907, 0.752]]}, "run_times": ["r²SCAN and HSE06 on the channel's crystal in our DFT code (8 atoms): 26 s on 16 vCPUs (Intel Xeon).", "melt, quench and vibrations of the glass with PET-MAD, 6 runs (116 atoms): 1,632 to 4,626 s each on 4 vCPUs (AMD EPYC, Intel Xeon).", "r²SCAN relaxation of the glass in our DFT code, 6 runs (116 atoms): 121 to 606 s each on 16 vCPUs (AMD EPYC, Intel Xeon).", "levels of the glass in our DFT code, once with HSE06 and twice with dielectric-dependent PBE0, 6 runs (116 atoms): 192 to 542 s each on 16 vCPUs (AMD EPYC, Intel Xeon).", "melt and quench of the insulator on the channel with PET-MAD, 10 runs (229 atoms): 772 to 1,442 s each on 16 vCPUs (AMD EPYC, Intel Xeon).", "r²SCAN relaxation of the stack in our DFT code, 10 runs (229 atoms): 102 to 323 s each on 16 vCPUs (AMD EPYC, Intel Xeon)."]}